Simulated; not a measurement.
{"formula": "Mg2Ir2B", "space_group": "Cmmm", "property": "Mössbauer parameters", "of": {"nucleus": "193Ir"}, "method": {"name": "r²SCAN", "program": "dft", "known_error": "These runs use's own PAW data, which differ from the ground state's."}, "notes": ["Spin–orbit coupling is left out, which can move the gradients at and beside Ir. In our tests it moved some heavy elements' by next to nothing, and Bi's in Bi₂Se₃ by over half."], "caution": "The crystal's structure or ground state is in some doubt; see the notes after the results.", "structure": {"cell": {"a": 5.777, "b": 8.335, "c": 2.971}, "sites": [["Mg", "4i", 0, 0.2871, 0], ["Ir", "4h", 0.2444, 0, 0.5], ["B", "2a", 0, 0, 0]], "relaxed_in": "r²SCAN", "starting_structure": "a calculated one from the Open Quantum Materials Database"}, "values": {"sites": {"Ir": {"isomer_shift_mm_per_s": 0.02, "quadrupole_splitting_mm_per_s": 3.78, "Vzz_1e21_V_per_m2": 22.4, "asymmetry": 0.78, "Vzz_axis": "along b"}}}, "ground_state": {"method": "r²SCAN", "program": "dft", "energy_above_hull_meV_per_atom": 44, "magnetic_order": "none"}, "notes_on_the_results": {"notes": ["The parameters are for atoms at rest. Velocities are for the γ ray of 73 keV. The splitting has the sign of eQVzz, for the ground level's tabulated quadrupole moment Q of +751 mb (Stone, IAEA, INDC(NDS)-0833, 2021).", "By Löwdin's projections in the DFT code, Ir's d orbitals hold 8.26 electrons, and dxy + dx²−y² − (dxz + dyz)/2 − dz² is −0.44, with z along the axis of Vzz. These counts move charge from anions to cations, so they compare only between sites with like neighbours, and to about 0.03 electron. A positive imbalance makes Vzz more positive, but uneven p orbitals, which aren't counted, often outweigh it.", "The isomer shift is against Ir metal, from the density at the nucleus by a straight line that is fitted to the measured shifts of 7 sites. So few sites make the known error itself unsure, and five of them are complex ions, which we calculated in salts of our own choice.", "The remaining notes are on the crystal's structure and ground state.", "The crystal's relaxation began in space group Pbam with 10 atoms in the primitive cell, and ended within 0.03 Å of the higher symmetry of space group Cmmm.", "The crystal lies 44 meV per atom above another structure of this formula, one built by analogy with a form of Mg₂Ir₂Ge, in space group Immm."]}, "run_times": {"this_property": ["r²SCAN single point with electric field gradients (5 atoms, 5,632 k-points): 86 s on 4 vCPUs (Intel Xeon).", "r²SCAN single point with electric field gradients on a coarser k-mesh as a check (5 atoms, 2,662 k-points): 28 s on 4 vCPUs (Intel Xeon).", "r²SCAN single point (5 atoms, 1,152 k-points): 13 s on 4 vCPUs (AMD EPYC).", "Together these used 8.5 vCPU-minutes."]}}